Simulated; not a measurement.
{"series": "X–H + H′₂ → X–H′ + HH′ (X is the site's own atom), at the dangling bond that H123 leaves in a stack of SiO₂ on Si(110), and in stacks of the same bonding, by the channel's share of Ge", "what_changes": "the channel's share of Ge", "about": "These values are gathered from the members' own records, and the series may have further members that aren't given here. A pair of members is compared in the methods that have both. The methods disagree on it if two put it in opposite orders, each by more than any stated margin, and it's otherwise too close to tell if one is within that margin. Signs are counted likewise. A percentage is null where the mean size is within the margin. Agreement between methods doesn't show that they're right.", "quantities": [{"quantity": "the barrier from the start, in eV", "methods_and_checks": ["Plane-wave PAW DFT, with waves that fade out about a cutoff of 510 eV and end at 561, the one k-point (¼, ¼, ¼) and 0.01 eV of Gaussian smearing. A learned potential proposed each route, and r²SCAN and HSE06 each relaxed its ends and its elastic band, unless a member's note says otherwise. The other hybrids are single points on HSE06's path, and the other functionals on r²SCAN's. Each member has its own lowest route, so the partner atoms can differ, as well as what the series changes. A route has a start and an end. Each is this route's own local minimum, with the reactants or the products side by side, and their lowest form can lie well under it. Against 10 measured activation energies of H₂'s reaction with dangling bonds and of the H's loss, with zero-point terms, HSE06 was 0.35 eV off on average (16% of their size). That missed our marks, but beat predicting no change between like cases. The others' mean misses were: HISS 0.36 eV (17%), r²SCAN 0.39 eV (18%). At the Si and Ge of a channel, its barriers counted from H₂ in the gas were on average 0.33 eV too low (21%), and its energies to free an H atom 0.48 eV too high (18%). Some of the measured barriers count from H₂ dissolved in the oxide, which could move that first error by 0.1 eV (6%) either way. Those are all in Si, SiGe, SiC or SiO₂, and no other material's, passivant's or step's energy was checked."], "members": [{"member": "0%: a dangling bond on Si, backed by two O and one Si, with Si", "HSE06": 1.99, "HISS": 2.19, "r²SCAN": 1.93, "r²SCAN+rVV10": 1.93, "RPBE": 1.81}, {"member": "25%: a dangling bond on Si, backed by two O and one Si, with Si₀.₇₅Ge₀.₂₅", "HSE06": 1.98, "HISS": 2.18, "r²SCAN": 1.93, "r²SCAN+rVV10": 1.93, "RPBE": 1.81}], "agreement": {"margin": 0.05, "all methods": {"on_each_member's_sign": {"agree": 2, "disagree": 0}, "on_each_pair's_order": {"agree": 0, "disagree": 0, "too_close_to_tell": 1}}, "HISS against HSE06": {"on_each_member's_sign": {"agree": 2, "disagree": 0}, "on_each_pair's_order": {"agree": 0, "disagree": 0, "too_close_to_tell": 1}, "mean_difference": 0.2, "mean_absolute_difference_as_percent_of_the_mean_size": 10.1, "mean_absolute_difference_in_changes_between_members_as_percent_of_their_mean_size": null}, "r²SCAN against HSE06": {"on_each_member's_sign": {"agree": 2, "disagree": 0}, "on_each_pair's_order": {"agree": 0, "disagree": 0, "too_close_to_tell": 1}, "mean_difference": -0.055, "mean_absolute_difference_as_percent_of_the_mean_size": 2.8, "mean_absolute_difference_in_changes_between_members_as_percent_of_their_mean_size": null}, "r²SCAN+rVV10 against HSE06": {"on_each_member's_sign": {"agree": 2, "disagree": 0}, "on_each_pair's_order": {"agree": 0, "disagree": 0, "too_close_to_tell": 1}, "mean_difference": -0.055, "mean_absolute_difference_as_percent_of_the_mean_size": 2.8, "mean_absolute_difference_in_changes_between_members_as_percent_of_their_mean_size": null}, "RPBE against HSE06": {"on_each_member's_sign": {"agree": 2, "disagree": 0}, "on_each_pair's_order": {"agree": 0, "disagree": 0, "too_close_to_tell": 1}, "mean_difference": -0.175, "mean_absolute_difference_as_percent_of_the_mean_size": 8.8, "mean_absolute_difference_in_changes_between_members_as_percent_of_their_mean_size": null}}}, {"quantity": "the reverse barrier, in eV", "methods_and_checks": ["Plane-wave PAW DFT, with waves that fade out about a cutoff of 510 eV and end at 561, the one k-point (¼, ¼, ¼) and 0.01 eV of Gaussian smearing. A learned potential proposed each route, and r²SCAN and HSE06 each relaxed its ends and its elastic band, unless a member's note says otherwise. The other hybrids are single points on HSE06's path, and the other functionals on r²SCAN's. Each member has its own lowest route, so the partner atoms can differ, as well as what the series changes. A route has a start and an end. Each is this route's own local minimum, with the reactants or the products side by side, and their lowest form can lie well under it. Against 10 measured activation energies of H₂'s reaction with dangling bonds and of the H's loss, with zero-point terms, HSE06 was 0.35 eV off on average (16% of their size). That missed our marks, but beat predicting no change between like cases. The others' mean misses were: HISS 0.36 eV (17%), r²SCAN 0.39 eV (18%). At the Si and Ge of a channel, its barriers counted from H₂ in the gas were on average 0.33 eV too low (21%), and its energies to free an H atom 0.48 eV too high (18%). Some of the measured barriers count from H₂ dissolved in the oxide, which could move that first error by 0.1 eV (6%) either way. Those are all in Si, SiGe, SiC or SiO₂, and no other material's, passivant's or step's energy was checked."], "members": [{"member": "0%: a dangling bond on Si, backed by two O and one Si, with Si", "HSE06": 2.42, "HISS": 2.58, "r²SCAN": 2.37, "r²SCAN+rVV10": 2.37, "RPBE": 2.41}, {"member": "25%: a dangling bond on Si, backed by two O and one Si, with Si₀.₇₅Ge₀.₂₅", "HSE06": 2.41, "HISS": 2.57, "r²SCAN": 2.37, "r²SCAN+rVV10": 2.36, "RPBE": 2.4}], "agreement": {"margin": 0.05, "all methods": {"on_each_member's_sign": {"agree": 2, "disagree": 0}, "on_each_pair's_order": {"agree": 0, "disagree": 0, "too_close_to_tell": 1}}, "HISS against HSE06": {"on_each_member's_sign": {"agree": 2, "disagree": 0}, "on_each_pair's_order": {"agree": 0, "disagree": 0, "too_close_to_tell": 1}, "mean_difference": 0.16, "mean_absolute_difference_as_percent_of_the_mean_size": 6.6, "mean_absolute_difference_in_changes_between_members_as_percent_of_their_mean_size": null}, "r²SCAN against HSE06": {"on_each_member's_sign": {"agree": 2, "disagree": 0}, "on_each_pair's_order": {"agree": 0, "disagree": 0, "too_close_to_tell": 1}, "mean_difference": -0.045, "mean_absolute_difference_as_percent_of_the_mean_size": 1.9, "mean_absolute_difference_in_changes_between_members_as_percent_of_their_mean_size": null}, "r²SCAN+rVV10 against HSE06": {"on_each_member's_sign": {"agree": 2, "disagree": 0}, "on_each_pair's_order": {"agree": 0, "disagree": 0, "too_close_to_tell": 1}, "mean_difference": -0.05, "mean_absolute_difference_as_percent_of_the_mean_size": 2.1, "mean_absolute_difference_in_changes_between_members_as_percent_of_their_mean_size": null}, "RPBE against HSE06": {"on_each_member's_sign": {"agree": 2, "disagree": 0}, "on_each_pair's_order": {"agree": 0, "disagree": 0, "too_close_to_tell": 1}, "mean_difference": -0.01, "mean_absolute_difference_as_percent_of_the_mean_size": 0.4, "mean_absolute_difference_in_changes_between_members_as_percent_of_their_mean_size": null}}}, {"quantity": "the reaction energy, in eV", "methods_and_checks": ["Plane-wave PAW DFT, with waves that fade out about a cutoff of 510 eV and end at 561, the one k-point (¼, ¼, ¼) and 0.01 eV of Gaussian smearing. A learned potential proposed each route, and r²SCAN and HSE06 each relaxed its ends and its elastic band, unless a member's note says otherwise. The other hybrids are single points on HSE06's path, and the other functionals on r²SCAN's. Each member has its own lowest route, so the partner atoms can differ, as well as what the series changes. A route has a start and an end. Each is this route's own local minimum, with the reactants or the products side by side, and their lowest form can lie well under it. Against 10 measured activation energies of H₂'s reaction with dangling bonds and of the H's loss, with zero-point terms, HSE06 was 0.35 eV off on average (16% of their size). That missed our marks, but beat predicting no change between like cases. The others' mean misses were: HISS 0.36 eV (17%), r²SCAN 0.39 eV (18%). At the Si and Ge of a channel, its barriers counted from H₂ in the gas were on average 0.33 eV too low (21%), and its energies to free an H atom 0.48 eV too high (18%). Some of the measured barriers count from H₂ dissolved in the oxide, which could move that first error by 0.1 eV (6%) either way. Those are all in Si, SiGe, SiC or SiO₂, and no other material's, passivant's or step's energy was checked."], "members": [{"member": "0%: a dangling bond on Si, backed by two O and one Si, with Si", "HSE06": -0.44, "HISS": -0.39, "r²SCAN": -0.44, "r²SCAN+rVV10": -0.44, "RPBE": -0.6}, {"member": "25%: a dangling bond on Si, backed by two O and one Si, with Si₀.₇₅Ge₀.₂₅", "HSE06": -0.43, "HISS": -0.39, "r²SCAN": -0.44, "r²SCAN+rVV10": -0.43, "RPBE": -0.59}], "agreement": {"margin": 0.05, "all methods": {"on_each_member's_sign": {"agree": 2, "disagree": 0}, "on_each_pair's_order": {"agree": 0, "disagree": 0, "too_close_to_tell": 1}}, "HISS against HSE06": {"on_each_member's_sign": {"agree": 2, "disagree": 0}, "on_each_pair's_order": {"agree": 0, "disagree": 0, "too_close_to_tell": 1}, "mean_difference": 0.045, "mean_absolute_difference_as_percent_of_the_mean_size": 10.3, "mean_absolute_difference_in_changes_between_members_as_percent_of_their_mean_size": null}, "r²SCAN against HSE06": {"on_each_member's_sign": {"agree": 2, "disagree": 0}, "on_each_pair's_order": {"agree": 0, "disagree": 0, "too_close_to_tell": 1}, "mean_difference": -0.005, "mean_absolute_difference_as_percent_of_the_mean_size": 1.1, "mean_absolute_difference_in_changes_between_members_as_percent_of_their_mean_size": null}, "r²SCAN+rVV10 against HSE06": {"on_each_member's_sign": {"agree": 2, "disagree": 0}, "on_each_pair's_order": {"agree": 0, "disagree": 0, "too_close_to_tell": 1}, "mean_difference": 0.0, "mean_absolute_difference_as_percent_of_the_mean_size": 0.0, "mean_absolute_difference_in_changes_between_members_as_percent_of_their_mean_size": null}, "RPBE against HSE06": {"on_each_member's_sign": {"agree": 2, "disagree": 0}, "on_each_pair's_order": {"agree": 0, "disagree": 0, "too_close_to_tell": 1}, "mean_difference": -0.16, "mean_absolute_difference_as_percent_of_the_mean_size": 36.8, "mean_absolute_difference_in_changes_between_members_as_percent_of_their_mean_size": null}}}, {"quantity": "the top's height over the separated reactants, with the site neutral, any molecule in the gas and any carrier at the band edge of the material that each member names, in eV", "methods_and_checks": ["Plane-wave PAW DFT, with waves that fade out about a cutoff of 510 eV and end at 561, the one k-point (¼, ¼, ¼) and 0.01 eV of Gaussian smearing. A learned potential proposed each route, and r²SCAN and HSE06 each relaxed its ends and its elastic band, unless a member's note says otherwise. The other hybrids are single points on HSE06's path, and the other functionals on r²SCAN's. Each member has its own lowest route, so the partner atoms can differ, as well as what the series changes. A route has a start and an end. Each is this route's own local minimum, with the reactants or the products side by side, and their lowest form can lie well under it. Against 10 measured activation energies of H₂'s reaction with dangling bonds and of the H's loss, with zero-point terms, HSE06 was 0.35 eV off on average (16% of their size). That missed our marks, but beat predicting no change between like cases. The others' mean misses were: HISS 0.36 eV (17%), r²SCAN 0.39 eV (18%). At the Si and Ge of a channel, its barriers counted from H₂ in the gas were on average 0.33 eV too low (21%), and its energies to free an H atom 0.48 eV too high (18%). Some of the measured barriers count from H₂ dissolved in the oxide, which could move that first error by 0.1 eV (6%) either way. Those are all in Si, SiGe, SiC or SiO₂, and no other material's, passivant's or step's energy was checked."], "members": [{"member": "0%: a dangling bond on Si, backed by two O and one Si, with Si", "HSE06": 2.51, "HISS": 2.64, "r²SCAN": 2.4, "r²SCAN+rVV10": 2.3, "RPBE": 2.68}, {"member": "25%: a dangling bond on Si, backed by two O and one Si, with Si₀.₇₅Ge₀.₂₅", "HSE06": 2.5, "HISS": 2.63, "r²SCAN": 2.4, "r²SCAN+rVV10": 2.3, "RPBE": 2.68}], "agreement": {"margin": 0.05, "all methods": {"on_each_member's_sign": {"agree": 2, "disagree": 0}, "on_each_pair's_order": {"agree": 0, "disagree": 0, "too_close_to_tell": 1}}, "HISS against HSE06": {"on_each_member's_sign": {"agree": 2, "disagree": 0}, "on_each_pair's_order": {"agree": 0, "disagree": 0, "too_close_to_tell": 1}, "mean_difference": 0.13, "mean_absolute_difference_as_percent_of_the_mean_size": 5.2, "mean_absolute_difference_in_changes_between_members_as_percent_of_their_mean_size": null}, "r²SCAN against HSE06": {"on_each_member's_sign": {"agree": 2, "disagree": 0}, "on_each_pair's_order": {"agree": 0, "disagree": 0, "too_close_to_tell": 1}, "mean_difference": -0.105, "mean_absolute_difference_as_percent_of_the_mean_size": 4.2, "mean_absolute_difference_in_changes_between_members_as_percent_of_their_mean_size": null}, "r²SCAN+rVV10 against HSE06": {"on_each_member's_sign": {"agree": 2, "disagree": 0}, "on_each_pair's_order": {"agree": 0, "disagree": 0, "too_close_to_tell": 1}, "mean_difference": -0.205, "mean_absolute_difference_as_percent_of_the_mean_size": 8.2, "mean_absolute_difference_in_changes_between_members_as_percent_of_their_mean_size": null}, "RPBE against HSE06": {"on_each_member's_sign": {"agree": 2, "disagree": 0}, "on_each_pair's_order": {"agree": 0, "disagree": 0, "too_close_to_tell": 1}, "mean_difference": 0.175, "mean_absolute_difference_as_percent_of_the_mean_size": 7.0, "mean_absolute_difference_in_changes_between_members_as_percent_of_their_mean_size": null}}}]}